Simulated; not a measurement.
{"formula": "Zn(OH)2", "space_group": "P2_12_12_1", "property": "electric field gradients and quadrupole couplings", "method": {"name": "r²SCAN", "program": "dft", "known_error": "In our tests on 74 crystals, 83 quadrupole couplings of various elements lay typically 10% from the measured ones, and within 25% four times in five, though small ones can be far off."}, "notes": ["The gradients are for atoms at rest. Vzz is the tensor's principal value of largest size. A coupling is the size of eQVzz/h, for the isotope's tabulated quadrupole moment Q (Stone, IAEA, INDC(NDS)-0833, 2021). A site's number counts its element's sites in the structure's order.", "Our tests had no ²H. Where water or a CH₃, NH₃ or NH₄ group turns, a measured coupling is an average, and can be far smaller.", "The remaining notes are on the crystal's structure and ground state.", "The gap in r²SCAN is typically 20 to 30% too narrow, by our tests."], "caution": "Some of these results are doubtful; see the notes after them.", "structure": {"cell": {"a": 4.834, "b": 5.075, "c": 8.533}, "sites": [["Zn", "4a", 0.0717, 0.1471, 0.1238], ["O", "4a", 0.1155, 0.6176, 0.5789], ["O", "4a", 0.1759, 0.8175, 0.2238], ["H", "4a", 0.0325, 0.1391, 0.8427], ["H", "4a", 0.2487, 0.68, 0.1537]], "relaxed_in": "r²SCAN", "starting_structure": "a measured one, of the deuterated compound, from the Crystallography Open Database"}, "values": {"sites": {"Zn": {"Vzz_1e21_V_per_m2": -1.91, "asymmetry": 0.17, "Vzz_axis": "at 31° to its shortest bond (to O)", "isotope": "67Zn", "quadrupole_coupling_size_MHz": 5.62, "highest_NQR_line_MHz": 1.68}, "O1": {"Vzz_1e21_V_per_m2": 8.16, "asymmetry": 0.82, "isotope": "17O", "quadrupole_coupling_size_MHz": 5.05, "highest_NQR_line_MHz": 1.37}, "O2": {"Vzz_1e21_V_per_m2": 8.56, "asymmetry": 0.85, "isotope": "17O", "quadrupole_coupling_size_MHz": 5.3, "highest_NQR_line_MHz": 1.44}, "H1": {"Vzz_1e21_V_per_m2": 3.21, "asymmetry": 0.05, "isotope": "2H", "quadrupole_coupling_size_MHz": 0.222, "highest_NQR_line_MHz": 0.169}, "H2": {"Vzz_1e21_V_per_m2": 3.28, "asymmetry": 0.04, "isotope": "2H", "quadrupole_coupling_size_MHz": 0.227, "highest_NQR_line_MHz": 0.173}}}, "ground_state": {"method": "r²SCAN", "program": "dft", "energy_above_hull_meV_per_atom": 0, "magnetic_order": "none"}, "notes_on_the_results": {"notes": ["Where the asymmetry is near 1, Vzz's sign and axis say little.", "The remaining notes are on the crystal's structure and ground state.", "Only estimates put some other structures of this formula higher, so one may still be lower. They rest partly on a stored DFT result in the DFT code's r²SCAN+rVV10, shifted by a fit to the scale of the DFT code's r²SCAN, and partly on structures that a learned potential relaxed, and DFT didn't."]}, "run_times": {"this_property": ["r²SCAN single point with electric field gradients (20 atoms, 180 k-points): 13 s on 4 vCPUs (AMD EPYC)."]}}